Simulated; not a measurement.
{"material": "perovskite BaCeO₃, stress-free", "wanted": "its permittivity, soft modes and gap, as a capacitor's dielectric", "series": ["perovskite BaMO₃, stress-free: M changes", "perovskite ACeO₃, stress-free: A changes"], "method": "Plane-wave PAW DFT in VASP 6.6.1 (a patched build, r10), at 0 K and without spin, in a neutral periodic cell, Ba₄Ce₄O₁₂. It has a cutoff of 600 eV, mostly the GW potentials, a correction for Pulay stress, and 16 k-points, moved a quarter of a step off Γ. The learned potential PET-MAD searched for distortions from 34 shaken starts, and PBEsol relaxed its lowest 2 minima and went on from the lowest. Each functional relaxed the atoms and the lattice itself, and went on downhill wherever a vibration at Γ was unstable, alone or with a strain, whose stiffness was taken from the learned potential. So only distortions with this cell's period were tried. Force constants are by central differences: along all 57 directions in PBEsol, and along the soft and polar ones (17 in r²SCAN+rVV10 and 17 in the LDA) in the others, with PBEsol's between the rest. Optical permittivities and Born charges are by perturbation theory, which VASP doesn't have for meta-GGAs. So each permittivity that is labelled r²SCAN+rVV10 has that functional's structure and forces, but PBEsol's optical part and Born charges on that structure. For fields of 1 MV/cm, the atoms are relaxed at fixed strain under the field's forces on their zero-field Born charges, with the symmetry that the field leaves. Gaps are on a finer mesh through Γ. A hybrid's is for the r²SCAN+rVV10 structure, as PBEsol's gap there plus the hybrid's change from it on a coarse mesh. The dielectric-dependent hybrid is PBE0 with its share of exact exchange set to 1 over PBEsol's mean optical permittivity there.", "definitions": "Permittivities are relative and at fixed strain, for one domain with classical ions at 0 K, and have no part from moving walls, hopping defects or carriers. a, b and c are the conventional axes of the ideal perovskite structure, as this cell deforms them. Where it shears them, values along a, b and c are along the three perpendicular directions that lie nearest to them. A mean is a third of the trace. A numerical range is for every force constant being 0.1 eV/Å² stiffer or softer, and a permittivity is given as over a value where a direction that carries a dipole is too flat to resolve. The permittivity between two fields is the change in electric displacement over the change in field, each applied to the relaxed cell. An axis's soft mode is the lowest transverse vibration that gives at least a tenth of the ions' permittivity along it, or else the one that gives most. Where several give about a tenth, a slight change in the forces can change which that is. A negative frequency is an imaginary one. A polar distortion is one that allows a polarisation which the ions on their ideal sites wouldn't, and may be only a dopant's off-centring. Shifts are from the nearest ideal sites, less the anions' mean shift. Their polarisation has no part from the electrons, and includes that of the atoms that move around a dopant or vacancy, which isn't ferroelectricity. Space groups hold within 0.012 Å, and coordinations are Hoppe's effective ones. A cell's framework is the bonds of the cations on Ce's sites, up to 1.3 times each one's mean length. The cell counts as its phase while it keeps most of the ideal framework's bonds, gains few others, and keeps roughly its shape, so it may be tilted, distorted, or rebuilt around a dopant.", "known_errors": ["Against measurements, where the first method is judged by marks that were set beforehand. In these checks alone, a cell with any polar distortion counts as having a 1/ε of 0, since none of the measured crystals is ferroelectric.", "1/ε of zirconates, hafnates, scandates and like perovskites at room temperature, in r²SCAN+rVV10, PBEsol and the LDA: 22 values are off by a mean 10%, 13% and 11%, or with signs −2.5%, −8% and −2.3% (mark 20%). That passes.", "1/ε between undoped oxides or their axes, in r²SCAN+rVV10, PBEsol and the LDA: 20 changes are off by 23%, 24% and 26% of their mean size (mark 50%); the sign is right in 20, 20 and 20 of 20 (mark 80%). That passes. Scored again afterwards, with each polar cell's own permittivity: 20 changes are off by 24%, 26% and 26% of their mean size; the sign is right in 20, 19 and 20 of 20.", "The permittivity in a field has no check against measurements for such oxides.", "Undoped oxides' soft modes at room temperature, in r²SCAN+rVV10, PBEsol and the LDA: 11 values are off by a mean 17%, 27% and 15%, or with signs −14%, −27% and −9% (mark 15%). That misses.", "Undoped oxides' lattice constants at room temperature, in r²SCAN+rVV10, PBEsol and the LDA: 12 values are off by a mean 0.2%, 0.3% and 1.2%, or with signs −0.2%, −0.3% and −1.2% (mark 0.5%). That passes.", "Undoped oxides' optical permittivity, which for the first method is PBEsol's on its structure, in r²SCAN+rVV10, PBEsol and the LDA: 7 values are off by a mean 15%, 16% and 15%, or with signs 15%, 16% and 15% (mark 10%). That misses.", "Undoped oxides' gaps, mostly optical ones, in HSE06, the dielectric-dependent hybrid, r²SCAN+rVV10, PBEsol and the LDA: 18 values are off by a mean 8%, 6%, 29%, 42% and 40%, or with signs −2.6%, 3.0%, −29%, −42% and −40% (mark 10%); 11 changes are off by 38%, 20%, 38%, 48% and 43% of their mean size (mark 50%); the sign is right in 10, 11, 10, 9 and 10 of 11 (mark 80%). That passes.", "A ferroelectric cell's permittivity is that of one frozen domain. So a dopant or strain that makes it more polar can lower it here, and yet raise it at room temperature, by bringing the Curie point nearer. No such permittivity has a check against measurements.", "A finer k-mesh moved a soft mode's force constant by up to 0.1 eV/Å² in rutile, anatase and SrTiO₃, which is about 3% of a permittivity of 100, and 30% of one of 1,000. Equivalent axes can differ by as much. Four cases were repeated whole on finer meshes, which moved their gaps by under 1%.", "In the first 63 repeats in Quantum ESPRESSO, with other potentials, PBEsol's 1/ε differed by a median 3%. Soft crystals differed more: KTaO₃'s permittivity was about 330 here and 2,500 there, and BaO's 109 and 75.", "The learned potential slightly favours polar forms. Of the first 135 cells that were searched again from another seed, two ended lower, by 1 and 4 meV per formula unit. "], "static_permittivity_along_a_b_c": {"r²SCAN+rVV10": [27.0, 27.0, 27.5], "PBEsol": [27.5, 27.5, 28.5], "LDA": [25.1, 25.1, 26.2]}, "mean_static_permittivity": {"r²SCAN+rVV10": 27.2, "PBEsol": 27.8, "LDA": 25.5}, "principal_static_permittivities": {"r²SCAN+rVV10": [25.4, 27.5, 28.7], "PBEsol": [26.2, 28.5, 28.7], "LDA": [24.1, 26.1, 26.2]}, "optical_permittivity_along_a_b_c": {"PBEsol on the r²SCAN+rVV10 structure": [5.46, 5.46, 5.41], "PBEsol": [5.47, 5.47, 5.41], "LDA": [5.5, 5.5, 5.44]}, "along c (the most polarisable axis in PBEsol)": {"static_permittivity's_numerical_range": {"r²SCAN+rVV10": [26.8, 28.3], "PBEsol": [27.7, 29.4], "LDA": [25.5, 26.9]}, "permittivity_between_fields_of_±1_MV_per_cm": {"r²SCAN+rVV10": 27.6, "PBEsol": 28.6, "LDA": 26.2}, "polarisation_gained_in_each_field_uC_per_cm2": {"r²SCAN+rVV10": [2.35, 2.35], "PBEsol": [2.44, 2.44], "LDA": [2.23, 2.23]}, "energy_stored_in_each_field_J_per_cm3": {"r²SCAN+rVV10": [1.18, 1.18], "PBEsol": [1.23, 1.23], "LDA": [1.12, 1.12]}}, "soft_mode_along_a_b_c_per_cm": {"r²SCAN+rVV10": [106, 106, 93], "PBEsol": [105, 105, 89], "LDA": [113, 113, 92]}, "its_share_of_the_ions'_permittivity": {"r²SCAN+rVV10": [0.17, 0.17, 0.1], "PBEsol": [0.17, 0.17, 0.14], "LDA": [0.15, 0.15, 0.1]}, "the_cell's_lowest_and_highest_optical_vibration_per_cm": {"PBEsol": [60, 659]}, "gap_eV": {"r²SCAN+rVV10": 2.47, "PBEsol": 2.22, "LDA": 2.2, "HSE06": 4.12, "dielectric-dependent hybrid": 4.18}, "dielectric-dependent_hybrid's_share_of_exact_exchange": 0.184, "space_group": {"r²SCAN+rVV10": "Pnma", "PBEsol": "Pnma", "LDA": "Pnma"}, "a_b_c_A": {"r²SCAN+rVV10": [4.402, 4.402, 4.386], "PBEsol": [4.382, 4.382, 4.367], "LDA": [4.348, 4.348, 4.33]}, "angles_deg": {"r²SCAN+rVV10": [90.0, 90.0, 89.8], "PBEsol": [90.0, 90.0, 90.0], "LDA": [90.0, 90.0, 89.9]}, "volume_per_formula_unit_A3": {"r²SCAN+rVV10": 85.01, "PBEsol": 83.86, "LDA": 81.87}, "mean_polar_shift_of_Ce_along_a_b_c_A": {"r²SCAN+rVV10": [0.0, 0.0, 0.0], "PBEsol": [0.0, 0.0, 0.0], "LDA": [0.0, 0.0, 0.0]}, "mean_angle_at_the_anions_that_join_octahedra_deg": {"r²SCAN+rVV10": 155.7, "PBEsol": 154.6, "LDA": 153.9}, "what_explains_them_in_r²SCAN+rVV10": {"by_element": {"Ba": {"mean_bond_A": 2.862, "shortest_bond_A": 2.677, "coordination": 7.7, "largest_shift_A": 0.15, "mean_PBEsol_born_charge_along_a_b_c_e": [2.73, 2.73, 2.58]}, "Ce": {"mean_bond_A": 2.249, "shortest_bond_A": 2.245, "coordination": 6.0, "largest_shift_A": 0.0, "mean_PBEsol_born_charge_along_a_b_c_e": [5.59, 5.59, 5.62]}, "O": {"largest_shift_A": 0.51, "mean_PBEsol_born_charge_along_a_b_c_e": [-2.77, -2.77, -2.73]}}, "framework's_bonds": {"ideal": 24, "lost": 0, "new": 0}, "valence_edge": {"over_the_mean_potential_at_the_oxygen_cores_eV": 121.79, "elements'_shares": {"O": 0.72, "Ce": 0.26}}, "conduction_edge": {"over_the_mean_potential_at_the_oxygen_cores_eV": 124.26, "elements'_shares": {"Ce": 1.0}}}, "r²SCAN+rVV10_structure": {"cell_A": [[4.41, 4.41, 0.0], [4.395, -4.395, 0.0], [0.0, 0.0, -8.772]], "fractional_positions": {"Ba": "0.9930 0.9771 0.5000; 0.0070 0.0229 0.0000; 0.5070 0.4771 0.5000; 0.4930 0.5229 0.0000", "Ce": "0.0000 0.5000 0.7500; 0.0000 0.5000 0.2500; 0.5000 0.0000 0.7500; 0.5000 0.0000 0.2500", "O": "0.0797 0.5169 0.5000; 0.9203 0.4831 0.0000; 0.2783 0.2793 0.7931; 0.4203 0.0169 0.5000; 0.2783 0.2793 0.2069; 0.5797 0.9831 0.0000; 0.2217 0.7793 0.7931; 0.2217 0.7793 0.2069; 0.7783 0.2207 0.7069; 0.7217 0.7207 0.7069; 0.7783 0.2207 0.2931; 0.7217 0.7207 0.2931"}}, "run_times": ["a search with the learned potential PET-MAD, 4 runs (10 to 20 atoms): 24 to 75 s each on 16 vCPUs (AMD EPYC).", "PBEsol relaxation in VASP, 9 runs (10 to 20 atoms): 42 to 974 s each on 16 vCPUs (AMD EPYC, Intel Xeon).", "PBEsol forces on displaced atoms in VASP, 2 runs (20 atoms): 935 to 2,301 s each on 16 vCPUs (AMD EPYC, Intel Xeon).", "r²SCAN+rVV10 relaxation in VASP, 5 runs (10 to 20 atoms): 410 to 1,681 s each on 16 vCPUs (AMD EPYC, Intel Xeon).", "PBEsol permittivity and Born charges by perturbation theory in VASP, 2 runs (20 atoms): 871 to 1,005 s each on 16 vCPUs (AMD EPYC, Intel Xeon).", "r²SCAN+rVV10 forces on displaced atoms in VASP, 3 runs (20 atoms): 1,444 to 1,527 s each on 16 vCPUs (AMD EPYC, Intel Xeon).", "r²SCAN+rVV10 relaxation under constant forces in VASP (20 atoms): 1,291 s on 16 vCPUs (AMD EPYC).", "r²SCAN+rVV10 levels on a fine mesh in VASP (20 atoms): 620 s on 16 vCPUs (AMD EPYC).", "PBEsol relaxation under constant forces in VASP (20 atoms): 513 s on 16 vCPUs (AMD EPYC).", "PBEsol levels on a fine mesh in VASP, 5 runs (10 to 20 atoms): 96 to 1,477 s each on 16 vCPUs (AMD EPYC, Intel Xeon).", "LDA relaxation in VASP, 4 runs (10 to 20 atoms): 102 to 467 s each on 16 vCPUs (AMD EPYC).", "LDA forces on displaced atoms in VASP (20 atoms): 1,090 s on 16 vCPUs (AMD EPYC).", "LDA permittivity and Born charges by perturbation theory in VASP (20 atoms): 1,011 s on 16 vCPUs (AMD EPYC).", "LDA relaxation under constant forces in VASP (20 atoms): 464 s on 16 vCPUs (AMD EPYC).", "LDA levels on a fine mesh in VASP (20 atoms): 407 s on 16 vCPUs (AMD EPYC).", "HSE06 single point in VASP, 4 runs (10 to 20 atoms): 265 to 1,179 s each on 32 vCPUs (AMD EPYC, Intel Xeon).", "dielectric-dependent hybrid single point in VASP (20 atoms): 569 s on 32 vCPUs (AMD EPYC)."]}